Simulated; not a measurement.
{"formula": "Sr2In2O5", "space_group": "Ima2", "property": "dielectric response", "method": {"name": "r²SCAN perturbation theory, at 0 K", "program": "dft", "known_error": "In our tests against measurements, in r²SCAN, electronic permittivities of main-group and closed-shell compounds were typically 4% too high (65 crystals), and static ones under 20 were 4% off (85, mostly measured at room temperature)."}, "notes": ["In our tests on crystals that have gaps under 1.5 eV and no Pb or Bi, the electronic permittivity was up to 40% off.", "The indices and the reflectance, at normal incidence, hold well below the gap and above the vibrations, and the polarisability is by Clausius and Mossotti's relation. A single permittivity is a mean over directions, and the single index and the reflectance follow from the mean electronic permittivity. The principal indices are listed lowest first, and the birefringence is their spread.", "Tensors have x along a and y in the plane of a and b, and a Born tensor is that of the atom at its site's listed position, with a row for each direction of the field. An element's sites are numbered in the structure's order.", "The listed frequencies are harmonic, at Γ and transverse, with each degenerate set given once. Stability away from Γ wasn't calculated.", "The static permittivity is for a cell that keeps its shape, so it leaves out any part from a piezoelectric strain.", "The remaining notes are on the crystal's structure and ground state.", "The gap of an oxide of Zn, Cd, In or tetravalent Sn in r²SCAN is often half the real one."], "values": {"static_permittivity": 12.9, "electronic_permittivity": 3.86, "ionic_permittivity": 9.07, "refractive_index": 1.97, "principal_refractive_indices": [1.951, 1.954, 1.991], "birefringence": 0.04, "reflectance_below_the_gap": 0.106, "electronic_polarisability_Å3_per_formula_unit": 16.4, "static_permittivity_tensor": [[11.7, 0, 0], [0, 11.4, 0], [0, 0, 15.7]], "electronic_permittivity_tensor": [[3.96, 0, 0], [0, 3.81, 0], [0, 0, 3.82]], "born_charges_e": [{"site": "Sr", "mean": 2.43, "tensor": [[2.34, 0.14, -0.02], [-0.05, 2.56, -0.01], [-0.1, 0.08, 2.4]]}, {"site": "In1", "mean": 3.32, "tensor": [[3.25, 0.36, 0], [-0.3, 3.41, 0], [0, 0, 3.29]]}, {"site": "In2", "mean": 2.83, "tensor": [[3.15, 0, 0], [0, 2.55, 0.18], [0, -0.22, 2.79]]}, {"site": "O1", "mean": -2.15, "tensor": [[-2.06, 0, 0], [0, -1.99, -0.36], [0, -0.41, -2.42]]}, {"site": "O2", "mean": -2.27, "tensor": [[-1.82, 0.02, 0.01], [0.03, -2.56, -0.33], [0.02, -0.41, -2.43]]}, {"site": "O3", "mean": -2.16, "tensor": [[-2.69, 0.25, -0.11], [0.33, -1.99, 0.05], [-0.1, -0.01, -1.79]]}], "infrared_active_frequencies_cm-1": [76, 90, 100, 104, 112, 123, 124, 130, 138, 138, 143, 151, 163, 171, 174, 184, 201, 202, 206, 235, 244, 247, 264, 272, 292, 308, 312, 326, 358, 385, 386, 438, 508, 529, 582, 594, 602, 623, 635], "permittivity_that_each_adds": [0.01, 0.24, 0.05, 0.05, 0.0, 0.0, 0.09, 0.01, 0.08, 0.06, 1.7, 0.0, 0.0, 0.57, 0.02, 0.07, 0.02, 0.21, 0.26, 0.84, 0.39, 0.5, 1.06, 1.48, 0.05, 0.42, 0.01, 0.05, 0.11, 0.0, 0.05, 0.0, 0.09, 0.12, 0.15, 0.2, 0.11, 0.01, 0.0], "other_optical_frequencies_cm-1": [104, 115, 145, 152, 189, 237, 270, 282, 322, 400, 560, 688], "highest_polar_longitudinal_frequency_cm-1": 658}, "structure": {"cell": {"a": 15.86, "b": 6.066, "c": 5.836}, "sites": [["Sr", "8c", 0.107, 0.0251, 0], ["In", "4a", 0, 0, 0.4864], ["In", "4b", 0.25, 0.5634, 0.028], ["O", "4b", 0.25, 0.6177, 0.3858], ["O", "8c", 0.0162, 0.7441, 0.2403], ["O", "8c", 0.1385, 0.0781, 0.4435]], "relaxed_in": "r²SCAN", "starting_structure": "a measured one from the Crystallography Open Database"}, "ground_state": {"method": "r²SCAN", "program": "dft", "energy_above_hull_meV_per_atom": 47, "magnetic_order": "none"}, "notes_on_the_results": {"notes": ["Of the 9.07 that the ions add to the mean permittivity, 1.70 comes from the vibration at 143 cm⁻¹ (kinetic energy 46% Sr, 32% In and 22% O), 1.48 from that at 272 cm⁻¹ (73% O and 22% In) and 1.06 from that at 264 cm⁻¹ (83% O and 15% In). The lowest vibration that adds 0.1 or more is at 90 cm⁻¹ (53% In, 30% Sr and 16% O), and adds 0.24. The polar vibrations' mean frequency, weighted by what each adds and taken over inverse squares, is 193 cm⁻¹.", "The lowest optical vibration's kinetic energy is 54% Sr and 46% O, and the highest one's 99% O."]}, "run_times": {"this_property": ["r²SCAN DFPT Γ-point phonons, permittivity and Born charges with their ground state (18 atoms, 120 k-points, 480-point k-mesh for the field's response in a reduced basis): 26 min on 16 vCPUs (Intel Xeon)."]}}